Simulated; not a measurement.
{"formula": "TiSe", "space_group": "Pnma", "property": "surface energy and work function", "of": {"face": "(1 0 0)", "termination": "Se, with 2 Ti at 1.83 Å beneath it as cut"}, "method": {"name": "r²SCAN on a slab", "program": "dft", "known_error": "In our r²SCAN tests on four faces of Fe and Ni, work functions were 0.25 to 1.0 eV too low, and Fe's mean surface energy matched measurement; other magnets' are untested."}, "notes": ["The slab was started in the crystal's magnetic order, and no other was tried at the face.", "The surface stress is rough: in our test on one face of a metal, it went from 0.8 to 1.9 N/m with the mesh and the thickness.", "The cut isn't flat, but goes round some atoms.", "The cut breaks 27.5 Ti–Se (2.66 to 2.79 Å) and 9.2 Ti–Ti (3.30 Å) bonds per nm², for the two new faces together.", "The slab is bare and stoichiometric. A learned potential (PET-OMat) chose its cut and starting positions, from which r²SCAN relaxed it. A reconstruction may have been missed, and no other thickness was tried.", "The remaining notes are on the crystal's structure and ground state.", "A real form can lie above another if it is made at high pressure or temperature. DFT can also misrank two forms, as r²SCAN puts rutile above anatase, and hcp Co above bcc."], "caution": "The crystal's structure or ground state is in some doubt; see the notes after the results.", "structure": {"cell": {"a": 6.44, "b": 3.496, "c": 6.241}, "sites": [["Ti", "4c", 0.0058, 0.25, 0.192], ["Se", "4c", 0.2164, 0.25, 0.5834]], "relaxed_in": "r²SCAN", "starting_structure": "a measured one from the Crystallography Open Database", "slab": {"atoms": 16, "thickness_A": 12.9, "surface_cell": {"a": 3.5, "b": 6.24, "gamma": 90.0}}}, "values": {"surface_energy_J_per_m2": 1.21, "work_function_eV": 4.76, "tensile_surface_stress_averaged_over_directions_N_per_m": -0.5, "outer_atoms_move_out_from_slab_middle_A": {"Se": -0.12}}, "ground_state": {"method": "r²SCAN", "program": "dft", "energy_above_hull_meV_per_atom": 13, "magnetic_order": "antiferromagnetic"}, "notes_on_the_results": {"notes": ["The remaining notes are on the crystal's structure and ground state.", "The crystal lies 13 meV per atom above another structure of this formula, one built by analogy with a form of TiS, in space group P-6m2.", "DFT often gives a metal weak moments that the real one lacks, so this one's may not be real."]}, "run_times": {"this_property": ["The learned potential PET-OMat, first guess at the structure, which DFT may not use (8 atoms): 7 s on 4 vCPUs (Intel Xeon).", "The learned potential PET-OMat, screening and relaxations of candidate slabs, 3 runs (at most 96 atoms): from 29 s (1 face) to 2.5 min (13 faces) on 16 vCPUs (AMD EPYC), summing to 3.9 min.", "r²SCAN relaxation in a fixed cell, with its SCF unconverged, 2 runs (spin-polarised, cell with vacuum): 3.0 min (16 atoms, 66 k-points) and 11 min (24 atoms, 55 k-points, 3 steps) on 16 vCPUs (AMD EPYC).", "r²SCAN relaxation in a fixed cell (24 atoms, 55 k-points, spin-polarised, cell with vacuum, 4 steps): 8.8 min on 32 vCPUs (AMD EPYC).", "r²SCAN relaxation in a fixed cell, 2 runs (16 atoms, 66 k-points, spin-polarised, cell with vacuum): 5.5 min (4 steps) and 25 min (9 steps) on 16 vCPUs (AMD EPYC).", "r²SCAN single point, 6 runs (spin-polarised): from 72 s (16 atoms, 144 k-points, cell with vacuum) to 5.0 min (24 atoms, 112 k-points, cell with vacuum) on 16 vCPUs, summing to 13 min.", "Together these used 21 vCPU-hours.", "These runs were for 3 cuts of its faces together."]}}